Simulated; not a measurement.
{"formula": "C10H6F3LiN6", "space_group": "P-1", "property": "relaxed structure and formation energy", "method": {"name": "r²SCAN+rVV10", "program": "dft", "known_error": "On molecular and organic crystals with hydrogen in our tests, none with a Hubbard U, it put 14 formation energies 0.1 eV per atom below their measured enthalpies, and made volumes 5% too small, on average. Its competing phases and elements may have used any of our builds. Put on one zero, their energies agreed within 0.13 meV per atom in nine of ten, but about one magnetic run in fifty ended in another state."}, "notes": ["The hull is built from a list of measured and predicted phases of these elements, in the same method. Most of those were relaxed by a learned potential and then loosely by DFT, which in a few left the potential's cell as it was.", "The formation energy leaves out zero-point energy, which matters with so much hydrogen.", "The cohesive energy is relative to free atoms, and not to free molecules.", "An organic compound can lie far above the hull and still keep, since its bonds change only over high barriers.", "The groups are judged by their atoms' distances, and leave out bonds to metals.", "A label such as C1 counts that element's sites, in the structure's order.", "The formation energy is relative to bcc Li, graphite, N₂ molecules, H₂ molecules and F₂ molecules.", "Our list of phases has no other structure of this formula, so none was compared.", "In a crystal of molecules, the gap in r²SCAN+rVV10 was typically 35 to 45% narrower than by G₀W₀ in our tests."], "structure": {"cell": {"a": 8.336, "b": 8.564, "c": 10.082, "alpha": 99.86, "beta": 100.43, "gamma": 114.91}, "sites": [["Li", "2i", 0.2334, 0.4598, 0.256], ["C", "2i", 0.1422, 0.8826, 0.4746], ["C", "2i", 0.1643, 0.6044, 0.7501], ["C", "2i", 0.1582, 0.0604, 0.8575], ["C", "2i", 0.1985, 0.2073, 0.9741], ["C", "2i", 0.2931, 0.8315, 0.1439], ["C", "2i", 0.3178, 0.0096, 0.5643], ["C", "2i", 0.3365, 0.6004, 0.7574], ["C", "2i", 0.3591, 0.2719, 0.4692], ["C", "2i", 0.4133, 0.1896, 0.5644], ["C", "2i", 0.4354, 0.8599, 0.2718], ["N", "2i", -0.0039, 0.788, 0.3992], ["N", "2i", 0.0263, 0.6064, 0.7455], ["N", "2i", 0.2309, 0.3244, 0.068], ["N", "2i", 0.3112, 0.3357, 0.3886], ["N", "2i", 0.4169, 0.9797, 0.6696], ["N", "2i", 0.4276, 0.727, 0.3286], ["H", "2i", 0.036, 0.9412, 0.8556], ["H", "2i", 0.1315, 0.0959, 0.7597], ["H", "2i", 0.2736, 0.0301, 0.8668], ["H", "2i", 0.331, 0.5303, 0.6544], ["H", "2i", 0.3587, 0.5291, 0.833], ["H", "2i", 0.4489, 0.7367, 0.7883], ["F", "2i", 0.1511, 0.6671, 0.1035], ["F", "2i", 0.2267, 0.9504, 0.1632], ["F", "2i", 0.3665, 0.8562, 0.0348]], "relaxed_in": "r²SCAN+rVV10", "before_relaxation": {"source": "a measured one from the Crystallography Open Database", "space_group": "P-1", "cell": {"a": 8.521, "b": 8.659, "c": 10.512, "alpha": 100.38, "beta": 101.82, "gamma": 113.84}, "sites": [["Li", "2i", 0.2369, 0.4585, 0.2592], ["C", "2i", 0.1462, 0.8921, 0.4784], ["C", "2i", 0.1506, 0.6028, 0.7392], ["C", "2i", 0.1629, 0.074, 0.859], ["C", "2i", 0.1987, 0.2086, 0.9815], ["C", "2i", 0.2964, 0.8203, 0.1464], ["C", "2i", 0.3209, 0.0208, 0.5668], ["C", "2i", 0.3216, 0.6055, 0.7375], ["C", "2i", 0.3609, 0.2746, 0.4698], ["C", "2i", 0.4144, 0.1941, 0.5655], ["C", "2i", 0.4377, 0.8501, 0.2714], ["N", "2i", 0.0036, 0.7954, 0.407], ["N", "2i", 0.0163, 0.5993, 0.7409], ["N", "2i", 0.2264, 0.3134, 0.0779], ["N", "2i", 0.3153, 0.3362, 0.3911], ["N", "2i", 0.4168, 0.9923, 0.6721], ["N", "2i", 0.4285, 0.7212, 0.329], ["H", "2i", 0.0489, 0.9698, 0.8438], ["H", "2i", 0.1547, 0.1207, 0.781], ["H", "2i", 0.2611, 0.0411, 0.8698], ["H", "2i", 0.3116, 0.5464, 0.6454], ["H", "2i", 0.3527, 0.5438, 0.8003], ["H", "2i", 0.4159, 0.7281, 0.7659], ["F", "2i", 0.1598, 0.66, 0.1052], ["F", "2i", 0.229, 0.9344, 0.1636], ["F", "2i", 0.3631, 0.844, 0.0433]]}}, "values": {"formation_energy_eV_per_atom": -0.272, "energy_above_hull_meV_per_atom": 373, "cohesive_energy_eV_per_atom": 5.05, "band_gap_eV": 3.75, "gap_is_direct": true, "least_direct_gap_eV": 3.75, "density_g_per_cm3": 1.48, "volume_Å3_per_atom": 11.86, "magnetic_order": "none", "covalent_groups_of_non_metals_per_formula_unit": {"C6F3N4": 1, "C2H3N": 2}, "dimensions_of_bonding": 0, "is_polar": false, "nearest_neighbours_Å": {"C–H": 1.09, "C–N": 1.15, "C–F": 1.33, "Li–N": 1.99}, "neighbours": {"Li": "4 N at 1.99 to 2.07 Å and 1 F at 2.75 Å", "C1, C2, C4 and C8": "1 N at 1.15 to 1.16 Å and 1 C at 1.40 to 1.44 Å (N–C–C 175 to 180°)", "C3 and C7": "3 H at 1.09 Å and 1 C at 1.44 Å", "C5": "3 F (1 at 1.33, 1 at 1.35 and 1 at 1.36 Å) and 1 C at 1.49 Å", "C6 and C9": "1 N at 1.35 to 1.36 Å and 2 C at 1.40 to 1.41 Å", "C10": "2 N at 1.34 Å (117° apart) and 1 C at 1.49 Å", "N1": "1 C at 1.16 Å", "N2, N3 and N4": "1 C at 1.15 to 1.16 Å and 1 Li at 1.99 to 2.04 Å", "N5": "2 C at 1.34 and 1.35 Å (103° apart)", "N6": "2 C at 1.34 and 1.36 Å (102° apart) and 1 Li at 2.07 Å", "H1, H2, H3, H4, H5 and H6": "1 C at 1.09 Å", "F1": "1 C at 1.33 Å and 1 Li at 2.75 Å", "F2 and F3": "1 C at 1.35 to 1.36 Å"}, "shortest_distances_of_other_pairs_Å": {"Li–C": 3.07}, "lowest_mixture_of_other_formulas": [{"formula": "C", "share_of_atoms": 0.385}, {"formula": "NH4HF2", "space_group": "Pmna", "share_of_atoms": 0.205, "formation_energy_eV_per_atom": -1.183, "structure_is_from": "the Materials Project"}, {"formula": "N2", "space_group": "P4_2/mnm", "share_of_atoms": 0.179, "formation_energy_eV_per_atom": -0.047, "structure_is_from": "the Materials Project"}, {"formula": "NH4F", "space_group": "P-43m", "share_of_atoms": 0.154, "formation_energy_eV_per_atom": -0.962, "structure_is_from": "our own calculations"}, {"formula": "LiF", "space_group": "Fm-3m", "share_of_atoms": 0.077, "formation_energy_eV_per_atom": -3.201, "structure_is_from": "the Materials Project"}], "energy_above_that_mixture_meV_per_atom": 373}, "measured": ["Measured at 110 K: a = 8.521 Å, b = 8.659 Å, c = 10.512 Å, α = 100.38°, β = 101.82° and γ = 113.84° (McOwen et al., The Journal of Physical Chemistry C, 2014; COD 1514249). The relaxed volume is 7.1% smaller. In the measured cell, the relaxed fractional coordinates put every atom but H within 0.25 Å of its measured place, and every H within 0.39 Å. A measured place of H is often rough, above all where it was found with X-rays, which hardly see H and put it too near the atom that it is bonded to."], "notes_on_the_results": {"notes": ["DFT reaches this structure both by itself and after a learned potential has taken the relaxation's first steps. No distortion of lower symmetry was looked for, except any that an order of spins or orbitals brings, so the crystal may be unstable against one.", "Its volume ends 7% smaller than in the measured structure from which it began. The calculation leaves out thermal and zero-point expansion.", "The strongest bonds, judged by their lengths, form separate Li₂C₂₀N₁₂H₁₂F₆ groups, and the shortest contact between those is N–H at 2.35 Å. Between atoms other than H it is F–F at 2.84 Å.", "The NH₄F in the mixture lies 11 meV per atom below a measured form, which is in space group P6_3mc (COD 2107259).", "No moments survive from a start with parallel spins.", "The band gap is direct, at Γ. The valence bands are as high at the zone-boundary point k = (0, 0.5, 0), to within 0.01 eV. Here k is in the reciprocal axes of the conventional cell."]}, "run_times": {"relaxation_and_ground_state": ["The learned potential PET-MAD, first guess at the structure, which DFT may not use (52 atoms): 45 s on 4 vCPUs (AMD EPYC).", "r²SCAN+rVV10 single point, 2 runs (52 atoms, 18 k-points, spin-polarised): 15 s each on 16 vCPUs (AMD EPYC).", "r²SCAN+rVV10 relaxation, 4 runs (52 atoms): from 10 s (18 k-points, 2 steps) to 52 s (18 k-points, 18 steps) on 16 vCPUs (AMD EPYC), summing to 1.8 min.", "r²SCAN+rVV10 single point with band energies, 2 runs (52 atoms, 18 k-points): 10 s (bands at 30 k-points) and 22 s (bands at 97 k-points) on 16 vCPUs (AMD EPYC).", "Together these used 48 vCPU-minutes."]}}